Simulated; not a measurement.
{"formula": "Sc6SbS5", "space_group": "C2/m", "property": "Bader charges", "method": {"name": "r²SCAN, with Bader's analysis of the density", "program": "our DFT code", "known_error": "In our tests on over 100 crystals, our DFT code's and VASP's mean charges of an element differed by 0.01 e in the median, and by about 0.3 e at most, in perchlorates, where our DFT code's match a calculation with all the electrons."}, "notes": ["Sites are numbered by element in the order of the structure's list, and are given only where an element's atoms differ by 0.05 e or more.", "A Bader charge is not an oxidation state: in a salt it's usually smaller, and in an alloy it also counts how the atoms share the space.", "Our own script averages the atoms' charges, and gives any maximum of the density on a bond between two like atoms of a non-metal or metalloid to those atoms.", "Electrons between the atoms, as in an electride, count as an atom's unless the density has a maximum there.", "The values leave out spin–orbit coupling."], "structure": {"cell": {"a": 6.52, "b": 11.3, "c": 6.55, "beta": 109.48}, "sites": [["Sc", "4i", 0.2629, 0, 0.7354], ["Sc", "8j", 0.2339, 0.3257, 0.7329], ["Sb", "2a", 0, 0, 0], ["S", "2d", 0, 0.5, 0.5], ["S", "4g", 0, 0.3323, 0], ["S", "4h", 0, 0.1613, 0.5]], "relaxed_in": "r²SCAN", "starting_structure": "a calculated one from the Alexandria database"}, "values": {"mean_charges_e": {"Sc": 1.62, "Sb": -1.6, "S": -1.62}, "charges_of_unlike_sites_e": {"S1": -1.69, "S2": -1.56, "S3": -1.66}, "mean_basin_volumes_Å3": {"Sc": 11.1, "Sb": 33.6, "S": 25.5}}, "ground_state": {"method": "r²SCAN", "program": "our DFT code", "energy_above_hull_meV_per_atom": 63, "magnetic_order": "none"}, "run_times": {"this_property": ["Our DFT code, r²SCAN single point with Bader charges (12 atoms, 448 k-points): 15 s on 16 vCPUs (AMD EPYC)."]}}